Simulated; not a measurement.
{"formula": "BaYPt10", "space_group": "Pmmm", "property": "Bader charges", "method": {"name": "r²SCAN, with Bader's analysis of the density", "program": "our DFT code", "known_error": "In our tests on over 100 crystals, our DFT code's and VASP's mean charges of an element differed by 0.01 e in the median, and by about 0.3 e at most, in perchlorates, where our DFT code's match a calculation with all the electrons."}, "notes": ["Sites are numbered by element in the order of the structure's list, and are given only where an element's atoms differ by 0.05 e or more.", "A Bader charge is not an oxidation state: in a salt it's usually smaller, and in an alloy it also counts how the atoms share the space.", "Our own script averages the atoms' charges, and gives any maximum of the density on a bond between two like atoms of a non-metal or metalloid to those atoms.", "Electrons between the atoms, as in an electride, count as an atom's unless the density has a maximum there.", "The values leave out spin–orbit coupling."], "values": {"mean_charges_e": {"Ba": 1.36, "Y": 1.99, "Pt": -0.33}, "charges_of_unlike_sites_e": {"Pt1": -0.29, "Pt2": -0.33, "Pt3": -0.39, "Pt4": -0.36, "Pt5": -0.31}, "mean_basin_volumes_Å3": {"Ba": 22.2, "Y": 15.1, "Pt": 18.7}}, "structure": {"cell": {"a": 4.386, "b": 5.431, "c": 9.427}, "sites": [["Ba", "1a", 0, 0, 0], ["Y", "1g", 0, 0.5, 0.5], ["Pt", "1d", 0.5, 0, 0.5], ["Pt", "1f", 0.5, 0.5, 0], ["Pt", "2q", 0, 0, 0.3415], ["Pt", "2r", 0, 0.5, 0.1791], ["Pt", "4v", 0.5, 0.2539, 0.2585]], "relaxed_in": "r²SCAN", "starting_structure": "a calculated one from the Alexandria database"}, "ground_state": {"method": "r²SCAN", "program": "our DFT code", "energy_above_hull_meV_per_atom": 2, "magnetic_order": "none"}, "run_times": {"this_property": ["Our DFT code, r²SCAN single point with Bader charges (12 atoms, 392 k-points): 68 s on 4 vCPUs (AMD EPYC)."]}}